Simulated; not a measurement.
{"formula": "NiRuSbO6", "space_group": "P-31c", "property": "phonon spectrum", "method": {"name": "harmonic phonons by finite displacements in r²SCAN+U", "program": "The DFT code for the forces and phonopy 4.13 for the interpolation, with our own scripts for the force constants and sums", "known_error": "In our tests of r²SCAN on magnetic insulators, mostly with a U, the highest optical frequency at Γ, without any longitudinal shift, was typically 1% from the measured one and at worst 35% (17 crystals), and the entropy, which lacks the spins' part, up to 22% too low (4)."}, "notes": ["The force constants are from frozen waves at 6 distinct wavevectors, on a superlattice that is at least 10 Å across.", "Its magnetic state has less symmetry than its space group, as has any distortion that comes with it, which can split modes, and where it makes two kinds of one named point, the softer is listed.", "The LO–TO splitting is from Born charges and ε∞ found by perturbation theory with PBEsol+U, on the crystal as relaxed in PBEsol+U, with a U of 6.2 eV on Ni and 3.5 eV on Ru, so the longitudinal modes and the highest frequency are less sure than the rest.", "The sums over the modes are given whether or not the crystal survives to each temperature, and leave out anharmonicity, thermal expansion and the spins' part.", "An instability between the calculated wavevectors could be missed, as could a weak one to a uniform strain.", "The Debye temperature is that of a Debye spectrum with the same mean frequency, and can lie far from the usual one, which rests on the sound waves.", "The dispersion's lines are in the reciprocal axes of the conventional cell, and run from Γ up to the wave that doubles the primitive cell. A point with * is interpolated, which is least sure for the lowest branches, and can make a real mode imaginary. At ζ = 0 the longitudinal modes have their shift for that direction. The moments make some equivalent directions unlike. Each line is only one of those, and its indices don't say which.", "The values leave out spin–orbit coupling.", "The remaining notes are on the crystal's structure and ground state.", "The magnetic orders were compared without spin–orbit coupling, which is strong on Ru, and can change which is lowest.", "r²SCAN+U can choose the wrong magnetic order, or give one to a crystal that really has none."], "caution": "The crystal's structure or ground state is in some doubt; see the notes after the results.", "values": {"has_imaginary_modes": false, "highest_frequency_cm-1": 695, "optical_frequencies_at_gamma_cm-1": [89, 90, 117, 135, 148, 169, 170, 185, 200, 200, 202, 242, 244, 278, 283, 284, 302, 302, 313, 313, 323, 344, 353, 366, 371, 373, 407, 501, 502, 504, 506, 522, 530, 535, 541, 544, 544, 549, 554, 569, 571, 576, 627, 628, 631, 636, 648, 650, 657, 666, 695], "frequencies_at_zone_boundary_cm-1": {"A": [58, 58, 58, 58, 94, 94, 130, 130, 187, 187, 188, 188, 216, 216, 261, 261, 263, 263, 296, 296, 306, 306, 308, 308, 357, 357, 366, 366, 393, 393, 503, 503, 504, 504, 534, 534, 537, 537, 541, 541, 557, 557, 560, 560, 635, 635, 640, 640, 641, 641, 658, 658, 688, 688], "M": [100, 102, 109, 110, 123, 140, 156, 161, 164, 177, 180, 196, 196, 221, 237, 239, 243, 259, 271, 290, 295, 303, 308, 318, 328, 353, 362, 367, 402, 424, 467, 487, 525, 529, 533, 536, 551, 556, 556, 561, 566, 580, 592, 602, 604, 616, 630, 639, 640, 649, 660, 666, 671, 681], "L": [104, 104, 108, 108, 128, 129, 168, 168, 171, 171, 177, 177, 212, 212, 231, 232, 256, 256, 277, 278, 302, 303, 313, 313, 344, 348, 356, 358, 414, 416, 476, 476, 528, 529, 538, 538, 548, 551, 563, 564, 569, 569, 586, 590, 621, 623, 629, 631, 645, 646, 663, 663, 674, 675]}, "dispersion_cm-1": {"(ζ, 0, 0)": {"ζ = 0": [0, 0, 0, 89, 90, 117, 135, 148, 169, 171, 185, 200, 201, 202, 243, 245, 278, 283, 284, 302, 313, 313, 318, 323, 350, 366, 366, 372, 373, 407, 502, 505, 506, 522, 530, 535, 541, 544, 544, 549, 554, 565, 570, 575, 627, 628, 631, 636, 648, 650, 654, 657, 666, 695], "ζ = 1/4*": [56, 70, 98, 113, 124, 131, 136, 139, 174, 180, 182, 184, 187, 195, 240, 250, 263, 276, 279, 294, 300, 314, 314, 325, 338, 350, 367, 370, 403, 409, 479, 496, 521, 525, 528, 533, 547, 551, 554, 556, 563, 571, 578, 582, 621, 628, 633, 638, 642, 646, 657, 664, 673, 680], "ζ = 1/2": [100, 102, 109, 110, 123, 140, 156, 161, 164, 177, 180, 196, 196, 221, 237, 239, 243, 259, 271, 290, 295, 303, 308, 318, 328, 353, 362, 367, 402, 424, 467, 487, 525, 529, 533, 536, 551, 556, 556, 561, 566, 580, 592, 602, 604, 616, 630, 639, 640, 649, 660, 666, 671, 681]}, "(ζ, ζ, 0)": {"ζ = 0": [0, 0, 0, 89, 90, 117, 135, 148, 170, 171, 185, 200, 201, 202, 242, 246, 278, 283, 284, 302, 313, 313, 319, 323, 346, 366, 368, 373, 373, 407, 501, 505, 506, 522, 530, 533, 541, 544, 544, 549, 554, 567, 570, 576, 627, 628, 631, 636, 647, 650, 655, 658, 666, 695], "ζ = 1/3*": [114, 115, 124, 130, 132, 133, 153, 154, 166, 167, 188, 188, 208, 208, 231, 231, 238, 260, 285, 286, 297, 301, 303, 320, 340, 341, 359, 362, 405, 424, 475, 494, 512, 514, 527, 546, 549, 552, 556, 559, 578, 591, 595, 597, 601, 610, 634, 634, 648, 650, 662, 664, 671, 678], "ζ = 1/2": [100, 102, 109, 110, 123, 140, 156, 161, 164, 177, 180, 196, 196, 221, 237, 239, 243, 259, 271, 290, 295, 303, 308, 318, 328, 353, 362, 367, 402, 424, 467, 487, 525, 529, 533, 536, 551, 556, 556, 561, 566, 580, 592, 602, 604, 616, 630, 639, 640, 649, 660, 666, 671, 681]}, "(0, 0, ζ)": {"ζ = 0": [0, 0, 0, 89, 90, 117, 137, 148, 169, 171, 200, 200, 202, 220, 242, 244, 278, 283, 284, 302, 302, 313, 313, 323, 344, 353, 366, 371, 373, 407, 501, 502, 505, 506, 522, 531, 535, 541, 544, 548, 549, 554, 571, 572, 627, 628, 631, 636, 648, 650, 657, 665, 666, 695], "ζ = 1/4*": [30, 30, 50, 80, 80, 118, 134, 135, 175, 177, 197, 197, 208, 219, 248, 249, 276, 277, 282, 303, 304, 311, 311, 313, 349, 358, 364, 371, 379, 404, 500, 502, 506, 508, 526, 530, 535, 544, 544, 547, 551, 551, 566, 568, 631, 633, 634, 636, 646, 648, 657, 660, 677, 694], "ζ = 1/2": [58, 58, 58, 58, 94, 94, 130, 130, 187, 187, 188, 188, 216, 216, 261, 261, 263, 263, 296, 296, 306, 306, 308, 308, 357, 357, 366, 366, 393, 393, 503, 503, 504, 504, 534, 534, 537, 537, 541, 541, 557, 557, 560, 560, 635, 635, 640, 640, 641, 641, 658, 658, 688, 688]}}, "density_of_states": {"bin_width_cm-1": 40, "percent_of_modes": [0, 1, 6, 6, 11, 3, 7, 9, 5, 3, 3, 1, 4, 13, 8, 8, 10, 1]}, "mean_frequency_cm-1": 392, "mean_frequency_by_element_cm-1": {"Ni": 182, "Ru": 271, "Sb": 222, "O": 476}, "debye_temperature_of_the_mean_frequency_K": 752, "widest_gap_cm-1": 36, "branch_groups": [{"branches": 30, "range_cm-1": [0, 431], "kinetic_energy_percent": {"O": 46, "Ni": 20, "Sb": 18, "Ru": 17}}, {"branches": 24, "range_cm-1": [467, 695], "kinetic_energy_percent": {"O": 93}}], "zero_point_energy_meV_per_atom": 72.9, "vibrational_free_energy_meV_per_atom": {"50 K": 73, "100 K": 72, "200 K": 64, "298 K": 50, "600 K": -27, "1000 K": -185}, "vibrational_entropy_J_per_K_mol_atoms": {"50 K": 0.8, "100 K": 3.6, "200 K": 10.5, "298 K": 16.9, "600 K": 31.5, "1000 K": 43.6}, "isochoric_heat_capacity_J_per_K_mol_atoms": {"50 K": 2.1, "100 K": 6.5, "200 K": 13.8, "298 K": 18.2, "600 K": 22.9, "1000 K": 24.1}, "isochoric_specific_heat_at_298_K_J_per_g_K": 0.434, "mean_on_site_force_constant_N_per_m": {"Ni": 125, "Ru": 603, "Sb": 528, "O": 236}, "rms_displacement_along_one_axis_at_298_K_Å": {"Ni": 0.071, "Ru": 0.057, "Sb": 0.06, "O": 0.072}, "rms_displacement_along_one_axis_at_0_K_Å": {"Ni": 0.041, "Ru": 0.03, "Sb": 0.03, "O": 0.052}, "rms_displacement_by_axis_at_298_K_Å": {"Ni": {"c": 0.073, "perpendicular to c": 0.07}, "Ru": {"c": 0.064, "perpendicular to c": 0.052}, "Sb": {"c": 0.069, "perpendicular to c": 0.055}, "O": {"c": 0.075, "perpendicular to c": 0.071}}}, "structure": {"cell": {"a": 5.118, "c": 8.76}, "sites": [["Ni", "2b", 0, 0, 0], ["Ru", "2c", "1/3", "2/3", 0.25], ["Sb", "2d", "2/3", "1/3", 0.25], ["O", "12i", 0.0057, 0.3515, 0.1302]], "relaxed_in": "r²SCAN+U (U = 2.4 eV on Ni)", "starting_structure": "a calculated one from the Alexandria database"}, "ground_state": {"method": "r²SCAN+U", "program": "dft", "energy_above_hull_meV_per_atom": 93, "magnetic_order": "antiferromagnetic"}, "notes_on_the_results": {"notes": ["The optical frequencies at Γ are without the shift of the longitudinal modes, which takes none above the highest.", "The zone's boundary is listed only where a wave doubles the cell. The softest mode there has 36% of its kinetic energy on Sb, 28% on Ru, 25% on O and 11% on Ni, and moves the atoms mostly perpendicular to c.", "The forces are those of its calculated antiferromagnetic order at 0 K.", "The remaining notes are on the crystal's structure and ground state.", "The crystal has moments on Ru, which has no U, and in our tests on such compounds the gap in r²SCAN+U was typically a third of HSE06's."]}, "run_times": {"this_property": ["r²SCAN+U single point, 134 runs (spin-polarised): from 27 s (36 atoms, 64 k-points) to 4.4 min (72 atoms, 32 k-points) on 16 vCPUs, summing to 3.4 h.", "PBEsol+U single point (36 atoms, 24 k-points, spin-polarised): 22 s on 4 vCPUs (AMD EPYC).", "PBEsol+U single point (36 atoms, 90 k-points, spin-polarised): 22 s on 16 vCPUs (AMD EPYC).", "PBEsol+U relaxation (36 atoms, 24 k-points, spin-polarised, 6 steps): 13 s on 16 vCPUs (AMD EPYC).", "PBEsol+U single point with band energies, 2 runs (36 atoms, 90 k-points, spin-polarised): 52 s (bands at 21 k-points) and 2.2 min (bands at 130 k-points) on 16 vCPUs (Intel Xeon).", "PBEsol+U DFPT permittivity and Born charges with their ground state (36 atoms, 54 k-points, further k-points of its own for the field's response, spin-polarised): 4.0 min on 16 vCPUs (Intel Xeon).", "phonopy, phonon spectrum and thermal properties from given force constants (18 atoms): 32 s on 4 vCPUs (Intel Xeon).", "phonopy, phonon density of states from given force constants (18 atoms): 16 s on 4 vCPUs (Intel Xeon).", "phonopy, phonon dispersion from given force constants (18 atoms): 1 s on 4 vCPUs (Intel Xeon).", "Together these used 57 vCPU-hours."]}}